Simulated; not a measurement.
{"formula": "LiUSiO5", "space_group": "C2/c", "property": "altermagnetism and spin splitting", "method": {"name": "r²SCAN+U (U = 1 eV on uranium)", "program": "dft", "known_error": "Its classing of a given order agreed with a second analysis for all 137 antiferromagnets in our tests, and r²SCAN overstated the largest splitting by 40% in the one metal that we set against photoemission (Yang et al., arXiv:2405.12575)."}, "notes": ["These values belong to the calculated collinear order, which may well not be the real one, and another order would have others.", "In the calculated order, spins are opposed in all of the U–U pairs at 3.96 Å and in none at 5.71 Å. The real crystal's pattern can be another.", "The remaining notes are on the crystal's structure and ground state.", "The moments on uranium are the spins alone, without the orbital moment, which opposes the spin and is usually as large or larger. The real moments on uranium, and their order, may be quite different, or they may vanish.", "In our tests on UO₂, CeO₂ and CeF₃, the gap in r²SCAN+U was about 1 to 3 eV too narrow (against the measured gaps in Chen and Kaltsoyannis, J. Phys. Chem. C 126, 11426, 2022; Lukens et al., Chemical Science, 2023; and Itoh et al., Journal of Luminescence, 2009).", "With spin–orbit coupling a gap in r²SCAN+U is usually too narrow, so it needn't be nearer the real one than the gap without.", "r²SCAN+U can choose the wrong magnetic order, or give one to a crystal that really has none."], "caution": "Some of these results are doubtful; see the notes after them.", "structure": {"cell": {"a": 7.905, "b": 8.236, "c": 7.916, "beta": 119.57}, "sites": [["Li", "4e", 0, 0.3262, 0.25], ["U", "4a", 0, 0, 0], ["Si", "4e", 0, 0.6378, 0.25], ["O", "4e", 0, 0.0934, 0.25], ["O", "8f", 0.0102, 0.2483, 0.587], ["O", "8f", 0.1833, 0.4884, 0.8475]], "relaxed_in": "r²SCAN+U (U = 1 eV on uranium)", "starting_structure": "a calculated one from the Alexandria database"}, "values": {"is_altermagnet": true, "largest_spin_moment_within_a_sphere_μB": 0.9, "wave_type": "d", "mean_splitting_in_the_top_1_eV_of_filled_states_eV": 0.003, "mean_splitting_in_the_bottom_1_eV_of_empty_states_eV": 0.02, "largest_splitting_in_those_filled_states_eV": 0.008, "is_clearly_below_other_sorts_of_order": false, "best_other_order_less_best_altermagnet_meV_per_magnetic_atom": 0.0}, "ground_state": {"method": "r²SCAN+U", "program": "dft", "energy_above_hull_meV_per_atom": 17, "magnetic_order": "antiferromagnetic"}, "notes_on_the_results": {"notes": ["It is an altermagnet, of d-wave type. No translation or inversion takes one spin's atoms to the other's, but a twofold rotation does. So the two spins' bands are split, with a sign that changes across two surfaces through Γ. Of the orders that were searched, the best that isn't an altermagnet lies within 0.5 meV per U of it, which is too close to rank. That compares the best order of each sort on the structure and k-points of the search's rougher runs, and so leaves out what each gains by relaxing. The two oppose about the same shares of the near pairs of spins, so a list of orders by those shares may show them as one. An order that alternates from cell to cell is no altermagnet. For each of the 5 distinct ways to double the cell, the one that is most like this order was also run, with no atom moved from this order's own relaxed structure. The lowest of those, which alternates across the (010) planes, lies within 0.5 meV per U of it, which is too close to rank. The energy that is given for the best other order counts the lowest of the doubled cells too.", "The splittings leave out spin–orbit coupling, and are between each band and the same band of the other spin at its k-point. A mean splitting is over a mesh of 1,009 k-points that is skewed to keep off the planes where symmetry allows no splitting. The largest splitting found in the top 1 eV of the filled states is 0.008 eV, between −0.01 and 0.00 eV from the valence top, at a point near k = (0.44, 0.44, 0.11). Bands are paired in order of energy, which understates a splitting where they cross. Here k is in the reciprocal axes of the conventional cell."]}, "run_times": {"this_property": ["r²SCAN+U single point with band energies, 2 runs (16 atoms, 175 k-points, bands at 252 k-points, spin-polarised): 75 to 99 s each on 16 vCPUs (Intel Xeon).", "r²SCAN+U single point, 6 runs (spin-polarised): from 54 s (16 atoms, 128 k-points) to 2.1 min (32 atoms, 64 k-points) on 16 vCPUs (Intel Xeon), summing to 7.5 min.", "Together these used 2.8 vCPU-hours."]}}